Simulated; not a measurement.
{"formula": "Cu2ZnSn0.5Ge0.5S4", "space_group": "Pmn2_1", "property": "random alloy", "of": {"alloy": "Cu2ZnSn1-xGexS4", "x": 0.5}, "method": {"name": "r²SCAN on a special quasirandom cell of 128 atoms, at 0 K and without the entropy of mixing; the gap is HSE06's without spin–orbit coupling, self-consistent on one k-point, plus what a dense mesh adds in the end members, and with degenerate band edges averaged", "program": "The DFT code, and icet 4.0 for the arrangement", "known_error": "In our tests on 80 compounds of Cu or Ag, HSE06 missed the measured gap by 0.35 eV on average, and was usually too narrow; in 15 alloys, mostly of tetrahedral semiconductors, its bowing was 0.2 eV off on average."}, "notes": ["In our tests two codes' mixing energies differed by up to 1.3 meV per atom, which here would be 0.04 eV in the interaction parameter.", "The distances are means over each shared site's 4 nearest atoms.", "The formation energy is relative to fcc Cu, hcp Zn, diamond Ge, grey Sn and orthorhombic S₈."], "structure": {"cell": {"a": 7.511, "b": 6.548, "c": 6.24}, "sites": [["Cu", "4b", 0.25, 0.1691, 0], ["Zn", "2a", 0, 0.3389, 0.4937], [{"Sn": 0.5, "Ge": 0.5}, "2a", 0, 0.6653, 0.9939], ["S", "2a", 0, 0.329, 0.8693], ["S", "2a", 0, 0.6746, 0.3698], ["S", "4b", 0.2495, 0.1589, 0.3655]], "relaxed_in": "r²SCAN", "starting_structure": "one between the relaxed Cu2ZnSnS4 and Cu2ZnGeS4, both begun in the structure of Cu2ZnSnS4, which is a calculated one from the Materials Project"}, "values": {"band_gap_eV": 1.47, "band_gap_with_spin_orbit_eV": 1.47, "gap_type": "direct", "valence_top_at": "Γ", "conduction_bottom_at": "Γ", "bowing_at_this_x_eV": 0.1, "end_members_gaps_in_this_structure_eV": {"Cu2ZnSnS4": 1.22, "Cu2ZnGeS4": 1.78}, "mixing_energy_meV_per_atom": 3.7, "interaction_parameter_eV_per_shared_site": 0.119, "formation_energy_eV_per_atom": -0.559, "density_g_per_cm3": 4.51, "volume_Å3_per_atom": 19.18, "volume_above_vegards_law_percent": 0.1, "mean_nearest_neighbour_distances_Å": {"Sn–S": 2.42, "Ge–S": 2.26}}, "measured": ["Measured on undoped Cu2ZnSn0.5Ge0.5S4 (alloy, I-4): band gap 1.9 eV (spectroscopic ellipsometry at room temperature).", "Measured on undoped Cu2ZnSn0.5Ge0.5S4 (alloy, I-4): band gap 1.94 eV (UV-vis diffuse reflectance)."], "ground_state": {"method": "r²SCAN", "program": "dft", "energy_above_hull_meV_per_atom": 14}, "notes_on_the_results": {"notes": ["Among measured and predicted phases the hull is of Cu3GeS4 (I-42m), ZnS (F-43m), Cu3SnS4 (I-42m) and SnS (Pnma), and lies 10 meV per atom below the end members in this structure, from which the mixing energy is taken.", "The structure is the supercell's average, in Cu2ZnSnS4's symmetry, and the atoms lie up to 0.10 Å from its sites. A learned potential took the relaxation's first steps, and DFT finished it."]}, "run_times": {"this_property": ["r²SCAN single point, 6 runs (16 atoms): from 12 s (36 k-points, light settings) to 58 s (128 k-points) on 4 vCPUs (AMD EPYC), summing to 3.0 min.", "r²SCAN relaxation (16 atoms, 72 k-points, 5 steps): 11 s on 16 vCPUs (AMD EPYC).", "r²SCAN single point with band energies (16 atoms, 72 k-points, bands at 95 k-points): 18 s on 16 vCPUs (AMD EPYC).", "r²SCAN single point with band energies (16 atoms, 72 k-points, bands at 4 k-points): 23 s on 4 vCPUs (AMD EPYC).", "r²SCAN+SOC single point with band energies (16 atoms, 36 k-points, bands at 13 k-points): 28 s on 16 vCPUs (Intel Xeon).", "The learned potential PET-MAD, first guess at the structure, which DFT may not use (16 atoms): 12 s on 4 vCPUs (AMD EPYC).", "r²SCAN single point, 7 runs (16 atoms): from 20 s (36 k-points, spin-polarised) to 44 s (192 k-points) on 4 vCPUs (AMD EPYC), summing to 3.6 min.", "r²SCAN relaxation, 2 runs: 15 s (16 atoms, 72 k-points, 5 steps) and 2.4 min (128 atoms, 2×2×2 k-mesh, 4 steps) on 16 vCPUs (AMD EPYC).", "r²SCAN relaxation (16 atoms, 36 k-points, 5 steps): 21 s on 4 vCPUs (AMD EPYC).", "r²SCAN single point with band energies, 2 runs: 23 s (16 atoms, 96 k-points, bands at 95 k-points) and 32 s (128 atoms, 1 k-point, bands at 1 k-point) on 16 vCPUs (AMD EPYC).", "r²SCAN single point with band energies, 3 runs (16 atoms): from 13 s (8 k-points, bands at 3 k-points) to 26 s (96 k-points, bands at 4 k-points) on 4 vCPUs (AMD EPYC), summing to 52 s.", "The learned potential PET-MAD, relaxations of the shaken end members, with the choice of their supercell (128 atoms): 53 s on 4 vCPUs (AMD EPYC).", "HSE06 single point with band energies, 4 runs (16 atoms, bands at 3 k-points): from 33 s (8 k-points) to 44 s (54 k-points) on 16 vCPUs (AMD EPYC), summing to 2.5 min.", "icet and the learned potential PET-MAD, search for a special quasirandom structure, and its relaxation to start DFT from (128 atoms): 44 s on 4 vCPUs (AMD EPYC).", "r²SCAN+SOC single point with band energies, 2 runs (16 atoms, 8 k-points, bands at 3 k-points): 34 to 40 s each on 4 vCPUs (AMD EPYC).", "HSE06 single point with unfolded bands (128 atoms, 1 k-point, bands at 1 k-point): 27 min on 32 vCPUs (AMD EPYC).", "Together these used 17 vCPU-hours.", "Of these, the runs added for a random alloy's supercell (methods run: r²SCAN, a learned potential, HSE06, r²SCAN+SOC) used 17 vCPU-hours.", "A calculation may also rest on runs that weren't added for it.", "Its runs, timed or not, include those on its pure end members."]}}